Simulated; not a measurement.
{"formula": "Rb2FeO4", "space_group": "Pnma", "property": "magnetic ground state among collinear orders", "method": {"name": "r²SCAN+U (U = 2.5 eV on Fe)", "program": "dft", "known_error": "On oxides and halides with a U in our tests, it told rightly whether a magnet has a net moment or is an antiferromagnet in 158 of 184, missed measured ordered moments by 0.3 μB on average, and gave an order to 10 of 11 that really have none. Its competing phases and elements may have used any of our builds. Put on one zero, their energies agreed within 0.13 meV per atom in nine of ten, but about one magnetic run in fifty ended in another state."}, "notes": ["The moments are spins alone, and a site's is that within a sphere whose radius is about 0.4 of its atom's shortest bond.", "A label such as O1 counts that element's sites, in the structure's order.", "In our tests on oxides, the gap in r²SCAN with a U missed measured ones by 0.5 eV on average, and was about as often too wide as too narrow."], "caution": "Some of these results are doubtful; see the notes after them.", "values": {"magnetic_order": "antiferromagnetic", "kind_of_order_is_decided_in_this_method": false, "net_moment_μB_per_formula_unit": 0.0, "site_moments_μB": {"Fe": [1.43, -1.43], "O1": [0.07, -0.07], "O2": [0.08, -0.08], "O3": [0.07, -0.07]}, "list_of_orders": [{"order": "spins opposed in half of the Fe–Fe pairs at 5.10 Å, all at 5.41 Å and all at 6.00 Å", "energy_meV_per_magnetic_atom": -0.5}, {"order": "spins opposed in half of the Fe–Fe pairs at 5.10 Å, half at 5.41 Å and all at 6.00 Å", "energy_meV_per_magnetic_atom": -0.3}, {"order": "the ground state's order (spins opposed in all of the Fe–Fe pairs at 5.10 Å, all at 5.41 Å and none at 6.00 Å)", "energy_meV_per_magnetic_atom": -0.2}, {"order": "spins opposed in all of the Fe–Fe pairs at 5.10 Å, half at 5.41 Å and none at 6.00 Å", "energy_meV_per_magnetic_atom": -0.2}, {"order": "parallel spins", "energy_meV_per_magnetic_atom": 0}]}, "structure": {"cell": {"a": 8.006, "b": 6.001, "c": 10.625}, "sites": [["Rb", "4c", 0.0171, 0.25, 0.1943], ["Rb", "4c", 0.3354, 0.25, 0.908], ["Fe", "4c", 0.2649, 0.25, 0.579], ["O", "4c", 0.2035, 0.25, 0.4313], ["O", "4c", 0.4689, 0.25, 0.5886], ["O", "8d", 0.1894, 0.0268, 0.6479]], "relaxed_in": "r²SCAN+U (U = 2.5 eV on Fe)", "starting_structure": "a calculated one from the Materials Project"}, "ground_state": {"method": "r²SCAN+U", "program": "dft", "energy_above_hull_meV_per_atom": 60}, "notes_on_the_results": {"notes": ["By their coarse meshes of k-points, the list's energies can be several meV off.", "The lowest orders that were compared lie within 1 meV per magnetic atom of each other, so in this method the crystal would order only below about 10 K, if at all, unless other pairs of spins couple more strongly.", "The magnetic order is undecided, since the lowest states are too close to rank with confidence. One of them has a net moment of 2.0 μB per formula unit, and the values are for another. Spins are opposed in all of the Fe–Fe pairs at 5.10 Å and in all at 5.41 Å. The spins form alternating (100) layers, 4.0 Å apart.", "No state is clearly lower than this one, of those found from 16 collinear starts. The list's distances and energies, per Fe, are from rougher runs with fewer k-points, on the structure relaxed from parallel spins. With the full k-points, and relaxed only where that promised a gain, this state lies 0.2 meV per Fe below parallel spins. Relaxing this order promised next to no gain, so its structure is the one to which the parallel start relaxed. The gap depends on the order: in r²SCAN+U and on the same k-points, another state, with a net moment of 2.0 μB per formula unit, has a gap that is 0.14 eV narrower. In the rougher runs, an opposed order at −0.5 meV per Fe has a gap in r²SCAN+U that is 0.21 eV wider than parallel spins'. The list leaves out further states, from −0.1 up.", "The electrons with a U may settle in several states, and this is the lowest that a search found in this cell."]}}